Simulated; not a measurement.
{"formula": "C13H6S12", "space_group": "P-1", "property": "spin–orbit splittings at the band edges", "method": {"name": "r²SCAN with spin–orbit coupling", "program": "dft", "known_error": "In our tests on 11 semiconductors with no atom heavier than tellurium, r²SCAN's split-off energies were typically 5% under the measured ones (in Carrier and Wei, arXiv:cond-mat/0403409), while its gaps are usually too narrow, and its spin splittings have had only one test against measurement (Sakano et al., arXiv:1205.3005)."}, "notes": ["The bands, and so the gap, were made self-consistent with spin–orbit coupling, with no atom moved.", "The crystal has an inversion, which with time reversal keeps every level twofold, so no band's spins are split.", "Coordinates of k are in the reciprocal axes of the conventional cell."], "caution": "The crystal's structure or ground state is in some doubt; see the notes after the results.", "structure": {"cell": {"a": 6.383, "b": 9.222, "c": 17.008, "alpha": 83.24, "beta": 81.9, "gamma": 69.68}, "sites": [["C", "2i", 0.033, 0.1347, 0.226], ["C", "2i", 0.036, 0.8819, 0.4243], ["C", "2i", 0.0702, 0.9797, 0.3619], ["C", "2i", 0.0813, 0.4943, 0.3588], ["C", "2i", 0.0873, 0.6675, 0.5371], ["C", "2i", 0.0928, 0.3604, 0.1052], ["C", "2i", 0.0977, 0.7372, 0.16], ["C", "2i", 0.1174, 0.5913, 0.2963], ["C", "2i", 0.1341, 0.2789, 0.4705], ["C", "2i", 0.2562, 0.0774, 0.2338], ["C", "2i", 0.2903, 0.8618, 0.044], ["C", "2i", 0.2999, 0.3261, 0.147], ["C", "2i", 0.3162, 0.6875, 0.1727], ["H", "2i", -0.0137, 0.4812, 0.1114], ["H", "2i", 0.1355, 0.3413, 0.042], ["H", "2i", 0.2595, 0.3717, 0.2056], ["H", "2i", 0.2645, 0.9718, 0.0685], ["H", "2i", 0.3374, 0.8689, 0.98], ["H", "2i", 0.4163, 0.3776, 0.1113], ["S", "2i", 0.0321, 0.8156, 0.0642], ["S", "2i", 0.0852, 0.7592, 0.8578], ["S", "2i", 0.096, 0.2854, 0.7602], ["S", "2i", 0.1479, 0.8893, 0.6893], ["S", "2i", 0.1876, 0.5112, 0.6056], ["S", "2i", 0.234, 0.1219, 0.5388], ["S", "2i", 0.2575, 0.7579, 0.4772], ["S", "2i", 0.3043, 0.3685, 0.4102], ["S", "2i", 0.3354, 0.9927, 0.3277], ["S", "2i", 0.3859, 0.6047, 0.2668], ["S", "2i", 0.4548, 0.1187, 0.1628], ["S", "2i", 0.49, 0.2909, 0.9072]], "relaxed_in": "r²SCAN+rVV10", "starting_structure": "a measured one from the Crystallography Open Database"}, "values": {"r²SCAN_gap_without_the_coupling_eV": 1.02, "r²SCAN_gap_with_the_coupling_eV": 1.02, "valence_top_at": "Γ", "conduction_bottom_at": "near k = (0.5, 0.5, 0.17)", "valence_spin_splitting_meV": 0, "valence_spin_splitting_coefficient_α_eV_Å": 0, "conduction_spin_splitting_meV": 0, "conduction_spin_splitting_coefficient_α_eV_Å": 0}, "ground_state": {"method": "r²SCAN+rVV10", "program": "dft", "energy_above_hull_meV_per_atom": 301, "magnetic_order": "none"}, "notes_on_the_results": {"notes": ["Without the coupling, neither edge is a threefold level that lies clear of the other bands, so no split-off energy is given.", "The remaining notes are on the crystal's structure and ground state.", "In our tests on crystals of molecules, so narrow a gap in r²SCAN+rVV10 was typically 25 to 40% narrower than HSE06's, which may itself be too narrow."]}, "run_times": {"this_property": ["r²SCAN single point, 2 runs (62 atoms): 19 s (16 k-points) and 35 s (40 k-points) on 16 vCPUs (Intel Xeon).", "r²SCAN single point with band energies, 3 runs (62 atoms, 16 k-points): from 21 s (bands at 15 k-points) to 54 s (bands at 58 k-points) on 16 vCPUs (Intel Xeon), summing to 98 s.", "r²SCAN+SOC single point with band energies (62 atoms, 16 k-points, with a search for the band edges over many further k-points): 88 s on 16 vCPUs (Intel Xeon).", "Together these used 64 vCPU-minutes."]}}